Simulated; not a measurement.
{"property": "adsorption energy beyond DFT", "adsorbate": "aniline", "adsorbate_name": "aniline", "adsorbate_formula": "C6H7N", "surface": "bare Cu(111)", "series": ["Adsorption of ammonia and the primary amines, RNH2, on bare Cu(111), changing the group R", "Adsorption of substituted benzenes on bare Cu(111), changing the substituent", "Adsorption of aniline on the close-packed faces of bare metals, changing the metal", "Adsorption of aniline on bare Cu, changing the face", "Adsorption of aniline on the metals, nitrides and oxides that meet in selective deposition, changing the surface"], "definition": "The energy of the slab with one adsorbate, less those of the relaxed clean slab and the free adsorbate, so that a negative one means binding. It has no zero-point, thermal or spin–orbit term.", "slab": "The slab was cut from the bulk crystal, with 4 atomic layers. The lowest 2 are held at the bulk's places. Its cell has 64 Cu, and one adsorbate on one side, which is 1.14 per nm².", "structures": "A value beyond DFT is from single points on r²SCAN+rVV10's lattice and structures, and not at its own minimum. The structure with the adsorbate is the lowest found in which it stays whole, from poses that learned potentials proposed. Its N is bonded to 1 Cu of the surface.", "methods": {"RPA": "Exact exchange and the RPA's correlation on PBEsol's orbitals, with PAW, cutoffs of 570 eV for the orbitals and 200 eV for the response, and the DFT code's own corrections for that cutoff and for the mesh. It takes the whole slab, without spin, in a cell 22 Å high, with a shifted 2×2 mesh, and the free adsorbate in a box. The slab has Fermi–Dirac smearing of 0.1 eV.", "the functionals": "Plane-wave PAW DFT, with a dipole correction and Gaussian smearing of 0.2 eV, extrapolated to none. r²SCAN+rVV10 relaxed the slabs at a cutoff of 570 eV with a shifted 2×2 mesh, and their energies are single points with a shifted 4×4 mesh. rev-vdW-DF2 and vdW-DF2 each relaxed the lowest structure and its references again, with no search of its own (so a looser form may be lower in it) and with the slab scaled to its own lattice, at 510 eV (570 for vdW-DF2). The free adsorbate is in a box, at Γ with 0.01 eV of smearing, relaxed from a conformer that the learned potential OrbMol chose. The DFT code's cutoffs are the middle of a smooth edge, and its single points have its search for lower electronic states. The slab's runs have no spin."}, "known_errors": {"beyond DFT": "Against 16 measured energies of NH₃ and small organic molecules on Cu, Ag, Au and Pt, RPA erred by 0.12 eV (18%) on average, and missed our marks for changes between like cases; r²SCAN+rVV10 erred by 0.22 eV (31%) in the same cases. In tests of convergence alone, a finer mesh or a higher response cutoff moved the RPA by 0.01 eV (1%) on average.", "the functionals": "Against 16 measured energies of NH₃ and small organic molecules on Cu, Ag, Au and Pt, r²SCAN+rVV10 failed our check. It missed them by 0.22 eV on average (31% of their mean), always binding too strongly, and changes between like cases by 0.22 eV (42%). The other methods' errors in the energies were 11% in rev-vdW-DF2, 34% in vdW-DF2 and 55% in RPBE (4 cases). Against the RPA on its own structures, on Cu, Ru, Mo and TiN, r²SCAN+rVV10 bound molecules more strongly by 0.42 eV on average (44%, in 38 cases), and atoms and radicals by 0.45 eV (12%, in 17). rev-vdW-DF2 did so by 21% and 13%. In 70 random cases, two searches that were at least as thorough as this one differed by over 0.05 eV in five (by up to 1.2 eV, or about 50%), and in a sixth only one of them found a minimum with the molecule whole. So a lower structure is missed in a few per cent or more. In 25 cases, 1.3 to 2 times the area moved the energy by 0.02 eV on average (1%), and 0.19 at most. On ten metallic faces two more held layers moved CO's and O's energies by 0.06 eV on average (2%), and by 0.13 at most."}, "adsorption_energy_eV": {"RPA": -0.81, "r²SCAN+rVV10": -1.17, "rev-vdW-DF2": -0.91, "vdW-DF2": -0.66}, "agreement": "All the methods agree on the sign.", "structure": {"about": "In Å, from the slab's nearest atom, with z along the outward normal.", "cell_ang": [[10.07, 0.0, 0.0], [-5.035, 8.721, 0.0], [0.0, 0.0, 27.0]], "adsorbate": ["N 0.08 -0.06 2.20", "C 1.29 -0.71 2.52", "C 2.47 0.03 2.60", "C 3.69 -0.63 2.76", "C 3.74 -2.02 2.83", "C 2.56 -2.75 2.77", "C 1.33 -2.11 2.61", "H -0.75 -0.57 2.49", "H 0.03 0.91 2.50", "H 2.44 1.11 2.55", "H 4.60 -0.05 2.82", "H 4.69 -2.53 2.94", "H 2.58 -3.83 2.84", "H 0.41 -2.68 2.58"], "nearest_atoms_of_the_slab": ["Cu 0.00 0.00 0.00", "Cu 2.57 0.00 -0.10", "Cu 1.29 -2.22 -0.10", "Cu 3.84 -2.21 -0.10", "Cu 5.08 -0.01 -0.11", "Cu 2.55 -4.39 -0.11", "Cu 1.29 2.20 -0.13", "Cu -1.25 -2.21 -0.13", "Cu -1.24 2.19 -0.12", "Cu 3.81 2.18 -0.12", "Cu -2.51 -0.02 -0.12", "Cu 0.03 -4.38 -0.11", "Cu 6.34 -2.20 -0.10", "Cu 5.08 -4.38 -0.10"]}, "run_times": ["the RPA on PBEsol's orbitals, in the DFT code (78 atoms): 125 s on one H100.", "the RPA on PBEsol's orbitals, in the DFT code, 2 runs (14 to 64 atoms): 38 to 107 s each on one H200."]}